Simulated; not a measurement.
{"formula": "SrZn2As2", "space_group": "P-3m1", "property": "band gap's change with temperature", "method": {"name": "the non-adiabatic theory of Allen, Heine and Cardona, with r²SCAN's electrons and harmonic phonons from displaced atoms in a supercell, and a learned potential's thermal expansion", "program": "VASP 6.6.1, with our DFT code for the Born charges, the electronic permittivity and the expansion's effect on the gap; UPET 0.3.1 for the learned potentials; phonopy 4.13.0 to test the phonons; and our own scripts for the force constants, the longest polar waves, Fröhlich's estimate and the expansion", "known_error": "In our tests on tetrahedral group IV, III–V and II–VI semiconductors, 12 slopes near 300 K were typically 12% off measurement, mostly too gentle, and 15 zero-point shifts 40% off (most against the values in Miglio et al., arXiv:2011.12765), mostly too large in size, but other crystals may err far more: in LiH the method missed nearly all of the gap's measured fall from 0 to 300 K."}, "notes": ["Each shift, and each change of the cell, is from the static crystal, whose atoms are at rest. A band edge's shift is positive upward in energy. The edges' wave vectors are the ground state's, and a real or warm crystal may order its valleys otherwise. Excitons, spin–orbit coupling and the phonons' anharmonicity are left out.", "The thermal expansion is by the quasi-harmonic approximation to first order, in the learned potential PET-OMAD, on a structure that the potential relaxed and DFT didn't. Its strains are put on the cell that is given, and DFT gives their effect on the gap.", "Such potentials' expansions are typically 10 to 20% off measurement, and sometimes far more, and they often err on which axis expands more.", "The phonons were calculated in one supercell, of 90 atoms and with one wave vector for its electrons, and interpolated to a mesh of 20×20×20, with a correction for longer polar waves.", "Fröhlich's binding, αħω, is what the field of the polar phonons alone would give a carrier at its band edge, and is only for comparison. Its mass is the square of the mean of √m over directions and over the edge's bands, a polar phonon's energy from the edge.", "A band edge's k is in the reciprocal vectors of the cell that is given.", "The gap at 300 K is the ground state's gap plus the shift, so it has that gap's error."], "caution": "Some of these results are doubtful; see the notes after them.", "structure": {"cell": {"a": 4.214, "c": 7.271}, "sites": [["Sr", "1a", 0, 0, 0], ["Zn", "2d", "1/3", "2/3", 0.3713], ["As", "2d", "1/3", "2/3", 0.7278]], "relaxed_in": "r²SCAN", "starting_structure": "a calculated one from the Materials Project"}, "values": {"slope_at_300_K_meV_per_K": -0.2, "zero_point_shift_meV": -52, "shift_at_300_K_meV": -95, "change_from_0_to_300_K_meV": -43, "band_gap_at_300_K_in_r²SCAN_eV": 0.63, "by_vibrations_at_a_fixed_lattice": {"slope_at_300_K_meV_per_K": -0.08, "zero_point_shift_meV": -36, "shift_at_300_K_meV": -51}, "by_thermal_expansion": {"slope_at_300_K_meV_per_K": -0.13, "zero_point_shift_meV": -16, "shift_at_300_K_meV": -43}, "valence_edge_at_a_fixed_lattice": {"at": "Γ", "slope_at_300_K_meV_per_K": 0.02, "zero_point_shift_meV": 16, "shift_at_300_K_meV": 19}, "conduction_edge_at_a_fixed_lattice": {"at": "a point near k = (0, 0, 0.09)", "slope_at_300_K_meV_per_K": -0.06, "zero_point_shift_meV": -20, "shift_at_300_K_meV": -32}, "frohlich_coupling": {"hole": 0.48, "electron": 0.43}, "frohlich_binding_meV": {"hole": 13, "electron": 11}, "frohlich_mass_m_e": {"hole": 0.3, "electron": 0.22}, "mean_electronic_permittivity": 10.8, "mean_static_permittivity": 18.2, "mean_polar_phonon_meV": 27, "mean_phonon_meV": 17, "rms_displacement_along_one_axis_pm": {"Zn": {"0 K": 4.9, "300 K": 10.7}, "As": {"0 K": 4.1, "300 K": 8.9}, "Sr": {"0 K": 4.3, "300 K": 9.6}}, "volume_change_in_a_learned_potential_percent": {"0 K": 0.5, "300 K": 1.51}, "axes_change_at_300_K_in_a_learned_potential_percent": {"a": 0.51, "c": 0.48}}, "ground_state": {"method": "r²SCAN", "program": "our DFT code", "energy_above_hull_meV_per_atom": 0, "band_gap_eV": 0.72, "magnetic_order": "none"}, "notes_on_the_results": {"notes": ["A second learned potential, PET-MAD, gives its own expansion, likewise of a structure that it relaxed, which moves the gap by −16 meV at 0 K and −45 meV at 300 K, with a slope of −0.130 meV/K.", "Halving that mesh moves the shifts at 0 and 300 K by 16 and 17 meV, and the slope by 0.01 meV/K, so they are rough.", "In VASP's runs for the vibrations, the gap between the wave vectors of the ground state's edges is 0.72 eV before any shift.", "The remaining notes are on the crystal's structure and ground state.", "Learned potentials relaxed some other structures of this formula and put them higher, and DFT didn't calculate them, so one may still be lower.", "At its size, the gap in r²SCAN is typically 20 to 40% too narrow, by our tests, and can be under half the real one."]}, "run_times": {"this_property": ["Our DFT code, r²SCAN single point, 8 runs (5 atoms, 375 k-points): 6 to 8 s each on 4 vCPUs (AMD EPYC), summing to 57 s.", "Our DFT code, r²SCAN DFPT permittivity and Born charges with their ground state (5 atoms, 375 k-points, further k-points of its own for the field's response): 34 s on 16 vCPUs (AMD EPYC).", "The learned potential PET-OMAD, relaxation, and quasi-harmonic phonons in supercells (5-atom unit cell): 40 s on 4 vCPUs (AMD EPYC).", "Our DFT code, r²SCAN single point with band energies, 7 runs (5 atoms, 243 k-points): from 7 s (bands at 47 k-points) to 10 s (bands at 48 k-points) on 4 vCPUs (AMD EPYC), summing to 60 s.", "The learned potential PET-MAD, relaxation, and quasi-harmonic phonons in supercells (5-atom unit cell): 51 s on 4 vCPUs (AMD EPYC)."]}}